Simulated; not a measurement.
{"formula": "Y2TiIr3Si4", "space_group": "P-4m2", "property": "optical response and colour of a metal", "method": {"name": "r²SCAN", "program": "dft", "known_error": "In our tests on 21 metals, its reflectance near 633 nm missed the measured one by 4 percentage points in the median, but by 19 to 28 in copper, TiN and AuAl₂, and in an earlier test by 38 in VN."}, "notes": ["The spectrum is that of independent particles, without local fields or spin–orbit coupling. The free electrons' damping isn't calculated, but taken as 0.1 eV. The transitions between bands are smeared by 0.1 eV, and their lifetimes, which would smooth peaks and dips, are left out.", "A reflectance is a flat surface's at normal incidence, and the colour is that of its mirror reflection in daylight. They and ε are means over polarisations. The film is free-standing and has that mean ε, and the sunlight is AM1.5G. The sphere is far smaller than the wavelength, and a value for a range is a mean over photon energy. The dip is the lowest clear local minimum from 390 to 750 nm, and its place is only rough.", "The lowest plasmon is taken as the first energy at which ε₁ rises through zero with an ε₂ under 2, or under 5 if that zero is sharp. The strongest peak of energy loss can lie far higher. Over 8 eV ε₁ often grazes zero, so the plasmon can be many eV wide, and another zero could have counted. Its energy hasn't been tested against measurement."], "values": {"unscreened_plasma_energy_of_free_electrons_eV": 3.98, "least_unscreened_plasma_energy_over_polarisations_eV": 2.52, "polarisation_of_plasmon_and_onset": "across c", "lowest_plasmon_eV": 18.76, "interband_onset_eV": null, "reflectance_percent": {"450 nm": 44, "550 nm": 47, "633 nm": 56, "650 nm": 57}, "permittivity_at_633_nm": {"ε1": -4.5, "ε2": 16}, "dip_in_reflectance": {"wavelength_nm": 490, "reflectance_percent": 39}, "interband_ε2": {"0.5 eV": 59, "0.75 eV": 39, "1 eV": 29, "1.25 eV": 19, "1.5 eV": 22, "2 eV": 15, "3 eV": 11, "5 eV": 7.7}, "plasmonic_quality_−ε1/ε2_at_633_nm": 0.27, "colour_CIELAB": {"L*": 75, "a*": 8, "b*": 6, "C*": 10}, "sunlight_absorbed_by_an_opaque_piece_percent": 44, "daylight_through_a_10_nm_film_percent": 35, "width_of_hyperbolic_range_eV": 0.0, "absorption_of_a_small_sphere_in_water_um2_per_um3": {"400 to 700 nm": 19, "700 to 1350 nm": 6.1}, "mean_interband_ε2_from_800_to_2500_nm": 31}, "structure": {"cell": {"a": 4.044, "c": 10.432}, "sites": [["Y", "2g", 0, 0.5, 0.2549], ["Ti", "1a", 0, 0, 0], ["Ir", "1b", 0.5, 0.5, 0], ["Ir", "2g", 0, 0.5, 0.6236], ["Si", "1c", 0.5, 0.5, 0.5], ["Si", "1d", 0, 0, 0.5], ["Si", "2g", 0, 0.5, 0.8535]], "relaxed_in": "r²SCAN", "starting_structure": "a calculated one from the Alexandria database"}, "ground_state": {"method": "r²SCAN", "program": "dft", "energy_above_hull_meV_per_atom": 69, "magnetic_order": "none"}, "notes_on_the_results": {"notes": ["The free electrons' plasma energy is 3.98 eV (4.5 across c and 2.5 along c). The plasmon is given for light polarised across c, where the crystal conducts best. That polarisation's ε₁ first rises through zero at 2.26 eV, but with an ε₂ of 11 that is too damped to count as a plasmon. The lowest zero that is sharp, or has little loss, is the plasmon at 18.76 eV.", "Up to 8 eV, the mean ε₂ of the transitions between bands has a local peak of 13 at 2.8 eV. For light polarised across c, the ε₂ of the transitions between bands is already over 1 at 0.3 eV, the lowest energy that is looked at, so no onset is given. A clear window, in which it stays under 1 just above the plasmon, is looked for only where the plasmon lies under 5 eV.", "At 633 nm, depending on the polarisation, it reflects 53% across c and 62% along c, a contrast of 9 points.", "Between 0.5 and 5 eV, a small sphere of it in water absorbs with its most prominent peak at 2.30 eV, where its cross-section for each volume is 22 μm² per μm³ and ε is −2.4 + 9.5i for the polarisation that absorbs most. By 5 eV that cross-section has risen further, to 51. The sphere's plasmon needs ε₁ near −3.5 and a small ε₂.", "From 4.65 eV to 5.68 eV, ε₁ is negative for one polarisation and positive for another, and that is the widest of several such stretches. But to count as hyperbolic it has to be larger in size than ε₂ in both, and no such range is 0.05 eV wide. Within that stretch it comes nearest at 5.48 eV, where ε is 2.0 + 8.2i across c and −1.1 + 7.4i along c."]}, "run_times": {"this_property": ["r²SCAN single point with independent-particle optics (10 atoms, 384 k-points, 192-point k-mesh for the optics, 134 bands, k·p interpolation between the k-points): 73 s on 4 vCPUs (AMD EPYC)."]}}